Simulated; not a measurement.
{"material": "amorphous SiO₂/largely crystalline HfO₂ with an oxide layer of Y, at 10.9×10¹⁴ cations/cm²", "family": "thinner and thicker dipole layers between amorphous silica and largely crystalline hafnia", "design": {"dopant": "Y", "codopant": null, "share": 50, "cations": 12}, "added_cations_1e14_per_cm2": {"Y": 10.88}, "method": "Learned potentials made this structure. NEP89 quenched the two films, and PET-MAD relaxed them, and then, with every mass set to 25 u, melted the middle of the stack at 5000 K, held it at 3200 K for 4.5 ps, cooled it to 1400 K in 9 ps and then to 100 K, and relaxed it. r²SCAN at 500 eV (PAW, Γ point, dipole correction) then relaxed it for up to 12 steps, towards 0.12 eV/Å. Atoms tagged 0 stayed where the potentials put them, and those tagged 2 moved as one body. The undoped stacks' and crystalline oxides' values were calculated beforehand in the DFT code, with the same PAW files. A threshold shift is the vacuum step of a blank, which is the same stack with a layer of HfO₂, less this stack's. The blank's layer has as many cations as this one. What HSE06 adds to the blank is taken from a blank with eight. No cell was tested for whether bonds still join the silica to the hafnia.", "check_against_measurements": "At this dose the method failed its check. With La, Al and Y, mean shifts from the blank were 0.37 V off, where predicting no shift gives 0.29, though the three came out in the measured order. From the stack with no layer, which wasn't the check's zero, they were 0.20 V off. The measured values were interpolated or scaled from other doses, and the other elements and quantities are unchecked at this one. Measured with Y alone, in other stacks: −0.14 V for 0.1 nm of its oxide, and −0.22 V for 0.7 nm (Zheng et al., IEEE Transactions on Electron Devices, 2022).", "limits": "There is no silicon channel, gate metal or fixed charge, and the layer was put at the interface by hand. The potentials have no explicit long-range electrostatics. PET-MAD's energies favour large dipoles more than r²SCAN's do, so it probably exaggerates differences between layers. The slab's free faces can set its gap. The melt's height is fixed by an assumed volume for each oxide, which the added thickness mostly repeats.", "note": "This is one small glass. Its step scatters from glass to glass by 0.6 to 1.2 V, depending on the layer, so only the mean of many is a prediction. A state's shares are as the DFT code divides it among the atoms, and another division would give other shares.", "zero_of_the_shifts": "The blank only adds HfO₂ to HfO₂, which should shift nothing, yet its vacuum step lies 0.41 ± 0.05 V from that of the stack with no layer, for an unknown cause. So the zero of these shifts is unsure by about that much, and those from the blank were mostly more negative than the measured ones.", "threshold_shift_of_all_cells_V": {"mean": -0.667, "standard_error": 0.079, "cells": 128, "mean_from_the_stack_with_no_layer": -0.257}, "r2SCAN": {"vacuum_step_hafnia_less_silica_eV": -0.797, "slab_gap_eV": 4.43, "highest_filled_state_shares": {"O": 0.95, "Si": 0.0, "Hf": 0.04, "Y": 0.0}, "lowest_empty_state_shares": {"O": 0.64, "Si": 0.16, "Hf": 0.04, "Y": 0.15}, "threshold_shift_V": -1.332, "largest_force_left_eV_per_angstrom": 0.068, "dopants": {"Y": {"effective_coordination_number": 5.37, "oxygen_bond_angstrom": 2.276, "share_of_its_oxygens_on_Si": 0.57, "share_of_its_oxygens_on_Hf": 0.4}}, "Si_O_Si_bridges": 37, "oxygens_on_one_Si": 22, "O_O_bonds": 0}, "structure_from_the_learned_potentials": {"cell_angstrom": [10.5, 10.5, 31.0], "elements": "O Si O O O O O O O O O O O Si Si Si O O Si Si O O O O Si Si O Si Si O Si O Si O O O O Si O Si Si O O O Si O O O O O Si O O O O O O O Si O Si O Si O O Si Si Si Si O O O O Hf O O O Hf O O O Hf O O Hf O O Hf Hf O O Hf O O O O Hf O O O O Hf Hf O Hf O Hf Hf O Hf O O O Hf O O Hf O O Hf O O O Hf Hf O Hf O O O O Hf Hf O O Hf O O O O O Hf O O O Y Y Y O O Y O O O O O O O O O Y O O O Y Y Y O O Y Y Y O Y", "tags": "100110001110111100110010000011100110110001111101011010011110000111001100121121222111221122211111122121222221211212221121221121112212211221112221111111111111111111111111111111", "positions_angstrom": [[7.136, 8.657, 12.107], [8.002, 7.991, 6.315], [7.133, 3.147, 7.686], [7.699, 6.646, 9.754], [5.768, 3.249, 11.968], [8.863, 3.274, 5.778], [6.727, 7.056, 5.928], [1.797, 2.548, 8.765], [1.137, 8.658, 11.691], [0.745, 8.973, 17.875], [6.755, 8.477, 17.315], [3.029, 1.208, 6.851], [9.451, 9.336, 13.149], [6.307, 10.081, 12.207], [0.414, 3.771, 15.061], [2.011, 8.944, 16.866], [7.755, 9.486, 5.653], [6.931, 1.698, 5.429], [4.276, 3.76, 12.486], [2.072, 7.436, 12.252], [6.109, 5.636, 8.061], [7.339, 0.576, 7.789], [0.036, 3.288, 10.556], [2.779, 5.827, 8.667], [5.842, 5.8, 6.474], [6.678, 1.872, 8.556], [9.803, 2.257, 8.234], [6.895, 0.259, 6.231], [4.473, 9.396, 9.932], [0.339, 3.472, 13.471], [7.57, 7.336, 16.412], [10.271, 7.116, 8.446], [10.006, 3.238, 6.915], [3.088, 9.786, 10.705], [3.328, 4.107, 11.118], [5.298, 10.439, 6.233], [5.062, 5.667, 10.339], [7.104, 2.42, 11.671], [10.113, 4.796, 7.361], [2.876, 5.554, 7.067], [8.895, 7.682, 9.104], [7.162, 2.108, 10.072], [8.404, 3.083, 12.353], [5.532, 10.279, 10.805], [8.803, 8.345, 12.033], [1.935, 4.064, 15.594], [8.03, 8.326, 7.9], [1.611, 0.458, 12.799], [1.516, 6.285, 6.482], [1.168, 6.444, 13.222], [1.612, 10.214, 11.352], [4.183, 9.732, 8.398], [7.237, 0.904, 12.393], [0.881, 2.665, 6.266], [4.234, 6.1, 6.343], [9.198, 8.564, 10.436], [2.54, 6.596, 10.958], [3.372, 7.834, 13.13], [3.416, 5.475, 10.208], [3.01, 3.944, 6.873], [10.464, 6.344, 7.022], [6.355, 4.455, 5.659], [4.367, 0.51, 7.436], [10.461, 2.303, 15.593], [0.712, 0.654, 10.283], [6.082, 6.55, 9.424], [2.219, 2.569, 7.185], [7.271, 3.165, 6.073], [0.414, 2.146, 9.517], [5.303, 7.986, 9.701], [9.401, 7.14, 6.016], [5.075, 1.674, 8.339], [5.331, 1.901, 19.862], [9.121, 10.07, 25.143], [3.865, 2.046, 21.939], [5.32, 7.314, 19.742], [5.621, 8.606, 23.75], [9.287, 6.073, 21.348], [2.121, 0.829, 23.563], [2.122, 3.355, 23.751], [7.372, 0.864, 25.519], [3.742, 8.635, 20.217], [5.691, 4.532, 20.072], [3.64, 2.855, 18.115], [7.37, 7.488, 24.039], [3.87, 6.114, 25.511], [3.867, 7.324, 21.894], [3.882, 3.325, 20.315], [2.122, 10.072, 25.144], [3.872, 8.922, 25.571], [9.119, 0.824, 23.56], [5.552, 0.657, 21.443], [7.369, 1.966, 21.833], [7.337, 0.486, 17.939], [4.885, 0.718, 16.011], [7.392, 6.777, 21.778], [0.307, 3.278, 20.267], [3.872, 0.864, 25.514], [2.122, 8.605, 23.752], [2.053, 2.158, 20.108], [5.622, 6.081, 23.558], [2.108, 5.956, 21.417], [3.871, 2.239, 24.044], [9.121, 3.35, 23.755], [5.621, 4.823, 25.14], [7.368, 3.674, 25.57], [3.87, 7.49, 24.041], [2.249, 4.116, 17.666], [7.37, 8.922, 25.566], [0.421, 8.596, 19.81], [2.14, 7.372, 19.958], [0.372, 3.671, 25.57], [0.445, 4.757, 21.626], [5.622, 10.073, 25.143], [9.123, 8.601, 23.752], [0.368, 6.112, 25.52], [9.101, 0.548, 21.356], [2.302, 10.027, 19.74], [9.125, 6.074, 23.559], [2.067, 0.653, 21.449], [2.116, 6.078, 23.561], [3.872, 3.673, 25.569], [3.805, 4.811, 21.72], [7.196, 9.467, 19.122], [0.371, 7.484, 24.045], [9.126, 9.645, 19.653], [5.503, 6.067, 21.365], [0.369, 9.971, 21.448], [0.372, 8.921, 25.571], [7.371, 6.115, 25.511], [8.896, 4.484, 20.13], [2.121, 4.822, 25.143], [7.37, 2.237, 24.045], [0.38, 7.304, 21.891], [5.204, 9.948, 19.477], [0.372, 2.236, 24.044], [5.621, 3.356, 23.749], [3.868, 9.994, 21.743], [9.698, 6.925, 19.551], [0.272, 1.974, 21.926], [5.624, 0.83, 23.562], [9.121, 4.821, 25.143], [0.369, 0.862, 25.515], [7.218, 10.006, 21.167], [9.346, 1.817, 19.768], [5.512, 7.252, 13.509], [9.942, 4.664, 12.0], [10.069, 7.409, 14.624], [10.049, 5.098, 15.492], [9.158, 7.331, 16.651], [7.277, 3.01, 19.695], [4.742, 7.133, 15.416], [3.446, 8.649, 17.726], [3.14, 5.758, 17.154], [5.401, 9.876, 13.544], [2.324, 10.445, 16.246], [1.6, 7.89, 15.652], [0.303, 3.669, 18.158], [9.038, 6.807, 12.534], [2.24, 4.636, 19.708], [9.21, 1.647, 17.303], [8.062, 3.348, 17.691], [7.001, 5.971, 17.053], [7.364, 7.833, 14.878], [9.14, 5.257, 17.787], [4.904, 6.852, 17.57], [3.927, 0.623, 17.921], [8.461, 0.731, 15.293], [4.439, 5.174, 13.329], [6.691, 10.174, 15.679], [3.431, 0.634, 14.281], [9.708, 1.259, 13.628], [3.717, 2.538, 13.369], [2.87, 6.119, 14.911]]}, "structure_after_r2SCAN": {"cell_angstrom": [10.5, 10.5, 31.0], "elements": "O Si O O O O O O O O O O O Si Si Si O O Si Si O O O O Si Si O Si Si O Si O Si O O O O Si O Si Si O O O Si O O O O O Si O O O O O O O Si O Si O Si O O Si Si Si Si O O O O Hf O O O Hf O O O Hf O O Hf O O Hf Hf O O Hf O O O O Hf O O O O Hf Hf O Hf O Hf Hf O Hf O O O Hf O O Hf O O Hf O O O Hf Hf O Hf O O O O Hf Hf O O Hf O O O O O Hf O O O Y Y Y O O Y O O O O O O O O O Y O O O Y Y Y O O Y Y Y O Y", "tags": "100110001110111100110010000011100110110001111101011010011110000111001100121121222111221122211111122121222221211212221121221121112212211221112221111111111111111111111111111111", "positions_angstrom": [[7.084, 8.691, 11.971], [8.002, 7.991, 6.315], [7.133, 3.147, 7.686], [7.701, 6.646, 9.747], [5.703, 3.238, 11.913], [8.863, 3.274, 5.778], [6.727, 7.056, 5.928], [1.797, 2.548, 8.765], [1.068, 8.635, 11.48], [0.526, 9.005, 17.548], [6.563, 8.414, 17.039], [3.029, 1.208, 6.851], [9.414, 9.318, 13.04], [6.268, 10.106, 12.106], [0.296, 3.733, 14.802], [1.854, 8.946, 16.617], [7.755, 9.486, 5.653], [6.931, 1.698, 5.429], [4.189, 3.718, 12.38], [1.987, 7.448, 12.113], [6.109, 5.636, 8.061], [7.339, 0.576, 7.789], [-0.004, 3.317, 10.488], [2.779, 5.827, 8.667], [5.842, 5.8, 6.474], [6.678, 1.872, 8.556], [9.803, 2.257, 8.234], [6.895, 0.259, 6.231], [4.452, 9.405, 9.923], [0.32, 3.385, 13.233], [7.382, 7.303, 16.117], [10.271, 7.116, 8.446], [10.006, 3.238, 6.915], [3.076, 9.827, 10.697], [3.297, 4.058, 10.986], [5.298, 10.439, 6.233], [5.078, 5.662, 10.342], [7.056, 2.44, 11.645], [10.113, 4.796, 7.361], [2.876, 5.554, 7.067], [8.895, 7.682, 9.104], [7.167, 2.12, 10.056], [8.337, 3.123, 12.308], [5.521, 10.345, 10.702], [8.727, 8.363, 11.934], [1.8, 4.062, 15.332], [8.03, 8.326, 7.9], [1.459, 0.406, 12.698], [1.516, 6.285, 6.482], [1.068, 6.426, 13.022], [1.541, 10.199, 11.245], [4.183, 9.732, 8.398], [7.2, 0.916, 12.35], [0.881, 2.665, 6.266], [4.234, 6.1, 6.343], [9.161, 8.64, 10.366], [2.591, 6.606, 10.896], [3.238, 7.899, 13.026], [3.432, 5.458, 10.169], [3.01, 3.944, 6.873], [10.464, 6.344, 7.022], [6.355, 4.455, 5.659], [4.367, 0.51, 7.436], [10.313, 2.296, 15.375], [0.66, 0.649, 10.194], [6.081, 6.555, 9.423], [2.219, 2.569, 7.185], [7.271, 3.165, 6.073], [0.4, 2.158, 9.492], [5.288, 7.986, 9.72], [9.401, 7.14, 6.016], [5.075, 1.674, 8.339], [5.059, 1.946, 19.483], [8.84, 10.086, 24.748], [3.599, 2.069, 21.55], [5.181, 7.437, 19.423], [5.34, 8.622, 23.355], [9.01, 6.074, 20.966], [1.84, 0.845, 23.168], [1.841, 3.371, 23.356], [7.09, 0.879, 25.124], [3.485, 8.675, 19.827], [5.416, 4.61, 19.641], [3.429, 2.915, 17.779], [7.089, 7.504, 23.645], [3.588, 6.13, 25.116], [3.601, 7.34, 21.491], [3.632, 3.376, 19.965], [1.84, 10.088, 24.75], [3.591, 8.938, 25.176], [8.838, 0.84, 23.165], [5.286, 0.678, 21.064], [7.087, 1.99, 21.432], [7.116, 0.422, 17.672], [4.744, 0.72, 15.772], [7.128, 6.801, 21.403], [0.019, 3.29, 19.925], [3.59, 0.88, 25.12], [1.84, 8.62, 23.357], [1.788, 2.219, 19.732], [5.341, 6.096, 23.163], [1.844, 5.989, 21.044], [3.59, 2.255, 23.649], [8.84, 3.366, 23.36], [5.34, 4.839, 24.745], [7.087, 3.69, 25.175], [3.588, 7.506, 23.646], [2.018, 4.144, 17.384], [7.089, 8.938, 25.171], [0.132, 8.588, 19.461], [1.871, 7.419, 19.601], [0.091, 3.687, 25.175], [0.173, 4.783, 21.258], [5.341, 10.089, 24.748], [8.842, 8.617, 23.357], [0.087, 6.128, 25.125], [8.834, 0.544, 20.996], [2.108, 10.118, 19.337], [8.843, 6.089, 23.164], [1.819, 0.687, 21.053], [1.834, 6.094, 23.166], [3.591, 3.689, 25.174], [3.558, 4.841, 21.368], [6.914, 9.39, 18.853], [0.09, 7.5, 23.65], [8.846, 9.623, 19.345], [5.245, 6.105, 20.994], [0.137, 9.998, 21.05], [0.091, 8.937, 25.176], [7.089, 6.131, 25.116], [8.615, 4.48, 19.757], [1.84, 4.838, 24.748], [7.089, 2.252, 23.65], [0.091, 7.326, 21.492], [4.974, 10.012, 19.168], [0.09, 2.252, 23.649], [5.34, 3.372, 23.354], [3.596, 10.01, 21.382], [9.425, 6.918, 19.174], [-0.004, 1.986, 21.544], [5.343, 0.846, 23.168], [8.84, 4.837, 24.748], [0.088, 0.877, 25.12], [6.953, 10.01, 20.87], [9.077, 1.818, 19.413], [5.376, 7.246, 13.305], [9.867, 4.69, 11.914], [9.973, 7.416, 14.445], [9.907, 5.068, 15.15], [8.965, 7.282, 16.382], [7.002, 3.011, 19.288], [4.619, 7.106, 15.204], [3.264, 8.611, 17.477], [2.934, 5.782, 16.91], [5.303, 9.858, 13.378], [2.178, 10.439, 15.998], [1.47, 7.884, 15.412], [0.066, 3.665, 17.834], [8.949, 6.82, 12.386], [1.992, 4.696, 19.38], [9.031, 1.591, 17.042], [7.835, 3.295, 17.313], [6.813, 5.916, 16.707], [7.196, 7.836, 14.602], [8.91, 5.196, 17.433], [4.76, 6.759, 17.323], [3.735, 0.701, 17.646], [8.39, 0.613, 15.106], [4.301, 5.148, 13.189], [6.554, 10.168, 15.491], [3.328, 0.561, 14.076], [9.653, 1.213, 13.46], [3.606, 2.482, 13.208], [2.745, 6.105, 14.698]]}, "run_times": ["melt and quench of 2 cells with the learned potential PET-MAD, 64 runs (174 atoms): 2,222 to 5,512 s each on 4 vCPUs (AMD EPYC, Intel Xeon).", "r²SCAN relaxation, 128 runs (174 atoms): 111 to 937 s each on 16 vCPUs (AMD EPYC, Intel Xeon).", "HSE06 single point, 4 runs (174 atoms): 446 to 554 s each on 16 vCPUs (AMD EPYC)."]}